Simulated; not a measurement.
{"formula": "RbH2I3O9", "space_group": "P1", "property": "point defect", "of": {"defect": "Sm on Rb's site", "site_is_one_of": [["Rb", "1a", 0, 0, 0], ["Rb", "1a", 0.2767, 0.63, 0.3044]]}, "method": {"name": "r²SCAN supercell at one k-point, searched from several starting structures in PBEsol, corrected for its size, and set against HSE06's band edges, with the 4f electrons of Sm held in the core, as many as Sm³⁺ has", "program": "VASP 6.6.1, with our DFT code for the band edges and the permittivity, and pydefect 0.10.1 for the correction", "known_error": "This sort of defect wasn't checked systematically, but donors' levels deeper than 0.1 eV were 0.4 eV from measured ones on average, and anion vacancies' 0.6 eV; any level at which the 4f shell of Sm gains or loses an electron is missing, and so is any charge that needs one; formation energies were 0.5 eV off for Schottky and Frenkel pairs, nearly all in halides, and a like calculation of neutral oxygen vacancies was 0.8 eV off."}, "notes": ["Charges from +2 to 0 were calculated, in a supercell of 60 atoms whose images lie 10.0 Å apart. There, at one mean-value k-point, away from Γ, VASP relaxed eleven defect structures with PBEsol, and then, with r²SCAN, the best at each charge that the defect held. A relaxation stops, often at its first step in the second functional, once it is predicted to gain under 4 meV more in the first or 8 meV in the second, and that gain is counted. One that runs out of steps may have up to 50 meV left. The size correction (after Kumagai and Oba) uses a static permittivity of 6.9 to 14.0 by axis.", "The band edges are HSE06's, by our DFT code, 4.8 eV apart. Aligned by the mean electrostatic potential, HSE06's valence-band top lies 0.56 eV below r²SCAN's, and its conduction-band bottom 0.33 eV above r²SCAN's, whose gap is 3.95 eV with the supercell's settings. These values leave out spin–orbit coupling, which narrows the ground state's gap by 0.10 eV. Unless it is said below, a deep level stays put while those edges move, so its depth changes by that edge's shift.", "Only the nearest neighbours are listed, so longer bonds may be left out.", "The remaining notes are on the crystal's structure and ground state.", "The gap in r²SCAN is typically 20 to 30% too narrow, by our tests."], "caution": "Some of these results are doubtful; see the notes after them.", "structure": {"cell": {"a": 7.482, "b": 7.591, "c": 8.245, "alpha": 77.96, "beta": 85.04, "gamma": 82.76}, "sites": [["Rb", "1a", 0, 0, 0], ["Rb", "1a", 0.2767, 0.63, 0.3044], ["H", "1a", 0.1271, 0.8703, 0.6398], ["H", "1a", 0.1652, 0.3113, 0.6815], ["H", "1a", 0.5654, 0.2275, 0.4782], ["H", "1a", 0.7156, 0.4057, 0.8189], ["I", "1a", 0.2992, 0.5148, 0.8151], ["I", "1a", 0.4918, 0.1343, 0.2321], ["I", "1a", 0.5409, 0.9434, 0.8007], ["I", "1a", 0.7482, 0.6876, 0.4878], ["I", "1a", 0.7844, 0.5016, 0.0652], ["I", "1a", 0.9771, 0.1483, 0.4664], ["O", "1a", 0.0022, 0.5773, 0.0563], ["O", "1a", 0.0472, 0.355, 0.5002], ["O", "1a", 0.1034, 0.0015, 0.6488], ["O", "1a", 0.1792, 0.6534, 0.6457], ["O", "1a", 0.2297, 0.287, 0.7861], ["O", "1a", 0.2734, 0.0584, 0.2426], ["O", "1a", 0.3763, 0.7886, 0.9009], ["O", "1a", 0.4482, 0.2426, 0.4249], ["O", "1a", 0.4534, 0.3532, 0.0944], ["O", "1a", 0.5212, 0.4798, 0.7162], ["O", "1a", 0.5509, 0.851, 0.4999], ["O", "1a", 0.5955, 0.0179, 0.985], ["O", "1a", 0.6788, 0.6124, 0.308], ["O", "1a", 0.7409, 0.7832, 0.7954], ["O", "1a", 0.7581, 0.1626, 0.5759], ["O", "1a", 0.8251, 0.2812, 0.2043], ["O", "1a", 0.8308, 0.3875, 0.8754], ["O", "1a", 0.9103, 0.8381, 0.3819]], "relaxed_in": "r²SCAN", "starting_structure": "a measured one from the Crystallography Open Database"}, "values": {"stable_charges": null, "transition_levels": null, "formation_energy_with_fermi_level_at_valence_band_top_eV": null, "formation_energy_with_fermi_level_in_mid_gap_eV": null}, "ground_state": {"method": "r²SCAN", "program": "our DFT code", "energy_above_hull_meV_per_atom": 0, "magnetic_order": "none"}, "notes_on_the_results": {"notes": ["The defect's levels aren't settled, since at a charge of +1 and 0 the whole cell rearranged.", "The study goes on without counting those runs of the defect, so none of the numbers below is settled. That leaves no calculated state at a charge of 0, though one there may be stable. It may lie far lower, so any formation energy below may be far too high, and any charge beyond those that were calculated is a guess. As the Fermi level rises through the gap, the defect's charge goes from +2 to +1, then 0. (+2/+1) lies 2.29 eV above the valence-band top and 2.56 eV below the conduction-band bottom: its electron traps itself on and around one I (one with 4 O neighbours). That comes from the closed shell's own orbital, counted from the band edge, which avoids the self-interaction that spreads such a carrier. This level moves with that edge, so HSE06's shift is no part of its depth. In our tests an electron that spreads this far over its neighbours came out up to 1 eV deeper than in HSE06, where that charge often wasn't stable. (+1/0) isn't settled: at a charge of 0, a state that holds its electron may be missing. It isn't known whether the defect can turn negative.", "At a charge of +2, it has 7 O at 2.33 to 3.30 Å and 2 H at 3.15 to 3.34 Å, where Rb had 10 O at 2.93 to 3.44 Å and 2 H at 3.35 to 3.40 Å (of which 4 O are now 3.70 to 4.59 Å away), and lies 1.4 Å off the site, and 2 O atoms have moved 0.8 to 1.0 Å towards the defect's site. At a charge of +1 the defect has the trapped electron. 34% of its orbital is on one I, with 36% in all on two O nearby. The I's 4 bonds to O, of 1.79 to 2.28 Å, change by between −0.11 and +0.41 Å. The I moves 0.25 Å relative to those neighbours. A bond breaks between one H and one O, which part from 1.05 to 1.70 Å.", "Formation energy, not settled: 4.20 eV with the Fermi level in mid-gap (−0.51 eV at the valence-band top and 6.37 eV or less at the conduction-band bottom), with chemical potentials, counted from the elements at 0 K, of −11.14 eV for Sm and −4.15 eV for Rb, in equilibrium with solid H₂O from the Materials Project, solid RbIO₃ from the Materials Project and solid Sm(IO₃)₃·2H₂O from the Materials Project. By these energies the crystal can't form from H₂, I₂ and O₂ at 1000 K and 1 bar (−0.71 eV for H, −1.06 eV for I and −1.10 eV for O), so the growth that needs the least of those gases is taken, whether or not it is the best. Where the energy is below zero, the defect would form until it had moved the Fermi level. The competing phases have Sm only as trivalent, so a real phase with another valence could raise the defect's least cost.", "At a charge of +1 the defect can capture a hole from the valence-band top, which frees 2.29 eV. Its luminescence isn't settled, since its levels aren't, so these numbers are only for information. The atoms then move, by 8.3 amu^½ Å in mass-weighted distance, and give 2.16 eV to phonons, so the emission peaks at 0.12 eV. Of that relaxation, 0.38 eV is the correction for the cell's size, mostly for the ions' polarisation beyond it. The motion and its forces are only those within the cell. By the forces that set off that motion, the phonons' mean energy is 34 meV, and so the Huang–Rhys factor is 63. That makes the band 0.64 eV wide at half its height in the cold, and 0.84 eV at 300 K. The two states' parabolas cross 0.00 eV up, which is the classical barrier to capture without light. Any error in HSE06's gap passes into these energies.", "At a charge of +2, +1 and 0 at least one starting structure didn't settle, or rearranged the whole cell, and is left out. It didn't settle on every site, so a lower one may have been missed. The 4f electrons of Sm are held in the core, so any band edge, level or trapping that they would bring is left out.", "These further numbers aren't settled. States at a charge of +1 and 0 aren't counted, since the whole cell rearranged. If they are counted, then by r²SCAN's own states, at +2, +1 and 0, without the trapped one, the metastable (+1/0) lies 1.11 eV above the valence-band top, (+2/0) lies 2.07 eV above the valence-band top and the uncounted state at a charge of +1 misses being stable by 0.96 eV. The formation energy in mid-gap is then 3.63 eV, under the conditions of growth that favour the defect most."]}, "run_times": {"this_property": ["Our DFT code, r²SCAN single point (30 atoms, 3×3×3 k-mesh): 15 s on 16 vCPUs (AMD EPYC).", "Our DFT code, HSE06 single point with band energies (30 atoms, 18 k-points, bands at 4 k-points): 5.5 min on 16 vCPUs (AMD EPYC).", "Our DFT code, r²SCAN single point with band energies (30 atoms, 48 k-points, bands at 4 k-points): 19 s on 16 vCPUs (AMD EPYC).", "Our DFT code, r²SCAN DFPT Γ-point phonons, permittivity and Born charges with their ground state (30 atoms, 3×3×3 k-mesh, further k-points of its own for the field's response): 2.9 min on 16 vCPUs (AMD EPYC).", "pydefect, finite-size charge corrections, 14 runs: 2 to 4 s each on 4 vCPUs (AMD EPYC), summing to 39 s.", "Its runs, timed or not, include those on the perfect crystal, and any on an element, but not those behind its hull of competing phases."]}}